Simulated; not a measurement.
{"formula": "Li6BiSb", "space_group": "R-3m", "property": "electric field gradients and quadrupole couplings", "method": {"name": "r²SCAN", "program": "dft", "known_error": "In our tests on 74 crystals, 83 quadrupole couplings of various elements lay typically 10% from the measured ones, and within 25% four times in five, though small ones can be far off."}, "notes": ["The gradients are for atoms at rest. Vzz is the tensor's principal value of largest size. A coupling is the size of eQVzz/h, for the isotope's tabulated quadrupole moment Q (Stone, IAEA, INDC(NDS)-0833, 2021, and for Bi arXiv:2503.19488). A site's number counts its element's sites in the structure's order. The gradients are calculated with harder PAW data than usual, which can change the gradients at elements other than Bi by about a tenth.", "Spin–orbit coupling is left out, which can move the gradients at and beside Bi and Sb. In our tests it moved some heavy elements' by next to nothing, and Bi's in Bi₂Se₃ by over half.", "The remaining notes are on the crystal's structure and ground state.", "Without spin–orbit coupling, the gap in r²SCAN of a compound of Pb, Bi or Po can be far wider than the real one, as it is in PbTe and Bi₂Te₃.", "With spin–orbit coupling a gap in r²SCAN is usually too narrow, so it needn't be nearer the real one than the gap without."], "structure": {"cell": {"a": 4.682, "c": 22.943}, "sites": [["Li", "6c", 0, 0, 0.1263], ["Li", "6c", 0, 0, 0.2501], ["Li", "6c", 0, 0, 0.3763], ["Bi", "3a", 0, 0, 0], ["Sb", "3b", 0, 0, 0.5]], "relaxed_in": "r²SCAN", "starting_structure": "a calculated one from the Alexandria database"}, "values": {"sites": {"Li1": {"Vzz_1e21_V_per_m2": 0.013, "asymmetry": 0.0, "isotope": "7Li", "quadrupole_coupling_size_MHz": 0.013, "highest_NQR_line_MHz": 0.006}, "Li2": {"Vzz_1e21_V_per_m2": 0.0}, "Li3": {"Vzz_1e21_V_per_m2": -0.015, "asymmetry": 0.0, "isotope": "7Li", "quadrupole_coupling_size_MHz": 0.014, "highest_NQR_line_MHz": 0.007}, "Bi": {"Vzz_1e21_V_per_m2": 1.47, "asymmetry": 0.0, "Vzz_axis": "along c (towards a neighbouring Li)", "isotope": "209Bi", "quadrupole_coupling_size_MHz": 15.0, "highest_NQR_line_MHz": 2.49}, "Sb": {"Vzz_1e21_V_per_m2": -0.71, "asymmetry": 0.0, "isotope": "121Sb", "quadrupole_coupling_size_MHz": 9.31, "highest_NQR_line_MHz": 2.79}}}, "ground_state": {"method": "r²SCAN", "program": "dft", "energy_above_hull_meV_per_atom": 10, "magnetic_order": "none"}, "notes_on_the_results": {"notes": ["By Löwdin's projections, Bi's p orbital along the axis of Vzz holds 1.62 electrons, and the two across it 1.62 each on average. These counts move charge from anions to cations, so they compare only between sites with like neighbours, and to about 0.03 electron. In our tests an imbalance of under 0.2 electron followed the gradient poorly.", "At Li2, Vzz is under 0.005 in size, and is counted as zero."]}, "run_times": {"this_property": ["r²SCAN single point with electric field gradients (8 atoms, 256 k-points, 800 eV cutoff): 15 s on 4 vCPUs (Intel Xeon).", "r²SCAN single point (8 atoms, 256 k-points): 9 s on 4 vCPUs (Intel Xeon).", "Together these used 96 vCPU-seconds."]}}